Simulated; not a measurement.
{"formula": "Y6CoBi2", "space_group": "Imm2", "property": "electron–phonon coupling and superconductivity", "method": {"name": "An attempt at harmonic phonons and their coupling to the electrons by linear response in r²SCAN, without spin–orbit coupling", "program": "dft", "known_error": "In our tests, several metals that have been made had an imaginary phonon in PBEsol, and of the 48 that didn't, three had one in r²SCAN."}, "notes": ["The run wasn't on the structure given, but on the one to which it relaxes again in r²SCAN without dispersion forces or moments.", "The remaining notes are on the crystal's structure and ground state.", "r²SCAN puts the magnetic metals Cr, Fe and Co too low in energy beside many of their compounds, so one that has been made can seem unstable, most of all where that element is among its competing phases.", "r²SCAN+rVV10 can give a metal moments that are too large, or that the real one lacks, and can choose the wrong order."], "structure": {"cell": {"a": 8.325, "b": 14.439, "c": 8.326}, "sites": [["Y", "2a", 0, 0, 0], ["Y", "2b", 0, 0.5, 0.4629], ["Y", "4c", 0.2362, 0, 0.6183], ["Y", "4d", 0, 0.2011, 0.5708], ["Y", "4d", 0, 0.2997, 0.093], ["Y", "8e", 0.2313, 0.3833, 0.7659], ["Co", "2a", 0, 0, 0.3622], ["Co", "2b", 0, 0.5, 0.9179], ["Bi", "8e", 0.2439, 0.1669, 0.8824]], "relaxed_in": "r²SCAN+rVV10", "starting_structure": "a calculated one from the Materials Project"}, "values": {"electron_phonon_coupling_lambda": null, "superconducting_temperature_K": null}, "ground_state": {"method": "r²SCAN+rVV10", "program": "dft", "energy_above_hull_meV_per_atom": 13, "magnetic_order": "ferrimagnetic"}, "notes_on_the_results": {"notes": ["No value is given. The ground state has moments, which a run in PBEsol didn't keep, and this calculation is of the crystal without them.", "In r²SCAN it has an imaginary harmonic phonon, of 4.9i meV at Γ. The crystal may distort, or be held by its atoms' own motion, or the functional may be wrong. A mode this small can also come from too few k-points. In that phonon, Co has 76% of the atoms' mean square displacement and Y 23%. That displacement is 86% along b. Of the mean square motion between Co and its nearest neighbours (Y), 11% is along the bonds and the rest across them. The run stops at the first phonon past about 2.5i meV, so any that it hadn't reached may be more strongly imaginary.", "The remaining notes are on the crystal's structure and ground state.", "The crystal's relaxation began in space group P-62m with 9 atoms in the primitive cell, and didn't keep that symmetry.", "Against the structure on which the magnetic orders were first compared, the lowest one's relaxation shifts atoms by up to 0.29 Å."]}, "run_times": {"this_property": ["r²SCAN single point (18 atoms, 16 k-points): 16 s on 4 vCPUs (AMD EPYC).", "r²SCAN single point (18 atoms, 180 k-points): 32 s on 16 vCPUs (AMD EPYC).", "r²SCAN relaxation (18 atoms, 75 k-points, 6 steps): 35 s on 16 vCPUs (AMD EPYC).", "r²SCAN DFPT electron–phonon coupling with its ground state, Boltzmann resistivity and Eliashberg equations, stopped early after an imaginary phonon (18 atoms, 108 k-points, 4-point q-mesh): 61 min on 60 vCPUs (Intel Xeon).", "Together these used 61 vCPU-hours."]}}